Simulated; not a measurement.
{"formula": "Sc3FeB7", "space_group": "Cmcm", "property": "magnetic ground state among collinear orders", "method": {"name": "r²SCAN", "program": "dft", "known_error": "On metals of V to Ni other than oxides and halides in our tests, it told rightly whether a magnet has a net moment or is an antiferromagnet in 82 of 96, made strong magnets' net moments 14% too large on average, and gave moments to 13 of 22 that have no magnetic order. Its competing phases and elements may have used any of our builds. Put on one zero, their energies agreed within 0.13 meV per atom in nine of ten, but about one magnetic run in fifty ended in another state."}, "notes": ["The moments are spins alone, and a site's is that within a sphere whose radius is about 0.4 of its atom's shortest bond.", "A label such as Sc1 counts that element's sites, in the structure's order.", "The polarisation is averaged over about 0.1 eV.", "Moments that are too large can reverse the polarisation's sign, as they do in iron.", "r²SCAN puts the magnetic metals Cr, Fe and Co too low in energy beside many of their compounds, so one that has been made can seem unstable, most of all where that element is among its competing phases.", "In our tests r²SCAN made most magnetic metals' net moments too large, a few by over half. A weak moment can be several times too large, and even a large one may not be real."], "caution": "Some of these results are doubtful; see the notes after them.", "structure": {"cell": {"a": 3.237, "b": 14.8, "c": 8.909}, "sites": [["Sc", "4c", 0, 0.2451, 0.25], ["Sc", "8f", 0, 0.1059, 0.5573], ["Fe", "4c", 0, 0.0513, 0.25], ["B", "4c", 0, 0.4488, 0.25], ["B", "8f", 0, 0.2721, 0.5331], ["B", "8f", 0, 0.3689, 0.652], ["B", "8f", 0, 0.4821, 0.5962]], "relaxed_in": "r²SCAN", "starting_structure": "a calculated one from the Alexandria database"}, "values": {"magnetic_order": "ferromagnetic", "kind_of_order_is_decided_in_this_method": true, "net_moment_μB_per_formula_unit": 0.37, "magnetisation_T": 0.041, "site_moments_μB": {"Sc1": 0.05, "Fe": 0.21}, "spin_polarisation_at_fermi_level_percent": 13, "list_of_orders": [{"order": "parallel spins", "energy_meV_per_magnetic_atom": 0}, {"order": "no moments", "energy_meV_per_magnetic_atom": 6.6}]}, "ground_state": {"method": "r²SCAN", "program": "dft", "energy_above_hull_meV_per_atom": 15}, "notes_on_the_results": {"notes": ["By their coarse meshes of k-points, the list's energies can be several meV off.", "DFT often gives a metal weak moments that the real one lacks, so this one's may not be real.", "This is the lowest state found from 14 collinear starts. The list's distances and energies, per Fe, are from rougher runs with fewer k-points, on the structure relaxed from parallel spins. With the full k-points, and relaxed only where that promised a gain, the best other state lies 6.5 meV per Fe higher."]}}